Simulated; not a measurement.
{"formula": "Li3YTe3", "space_group": "R-3", "property": "effective masses", "method": {"name": "r²SCAN+rVV10 without spin–orbit coupling or phonons, as the bare bands' conductivity masses, averaged over each edge's carriers at 300 K", "program": "The DFT code and BoltzTraP2 26.3.1", "known_error": "In our tests against HSE06 with spin–orbit coupling, r²SCAN's mean masses were 8% off for the electrons of 12 semiconductors and 13% off for the holes of nine, which were mostly too light."}, "notes": ["A carrier's mass is the harmonic mean over directions.", "The distance to the next band is the least at one k-point, among the states within 0.1 eV of the edge.", "Spin–orbit coupling on its heavy atoms can change the masses markedly.", "Coordinates of k are in the reciprocal axes of the conventional cell.", "The remaining notes are on the crystal's structure and ground state.", "The gap in r²SCAN+rVV10 is typically 20 to 30% too narrow, by our tests.", "With spin–orbit coupling a gap in r²SCAN+rVV10 is usually too narrow, so it needn't be nearer the real one than the gap without."], "structure": {"cell": {"a": 7.836, "c": 21.623}, "sites": [["Li", "18f", 0.007, 0.3145, 0.1218], ["Y", "6c", 0, 0, 0.3344], ["Te", "18f", 0.0039, 0.3559, 0.9187]], "relaxed_in": "r²SCAN+rVV10", "starting_structure": "a calculated one from the Alexandria database"}, "values": {"electron_mass_mₑ": 1.1, "electron_masses_by_direction_mₑ": {"in the ab plane": 0.85, "along c": 2.5}, "electron_density_of_states_mass_mₑ": 3.2, "effective_density_of_conduction_states_at_300_K_per_cm3": 1.4e+20, "conduction_bottom_at": "zone-boundary point k = (0.5, 0, 0.5)", "distance_to_the_next_conduction_band_eV": 0.04, "hole_mass_mₑ": 0.52, "hole_masses_by_direction_mₑ": {"in the ab plane": 1.3, "along c": 0.24}, "hole_density_of_states_mass_mₑ": 0.7, "effective_density_of_valence_states_at_300_K_per_cm3": 1.5e+19, "valence_top_at": "Γ", "distance_to_the_next_valence_band_eV": 0.09}, "ground_state": {"method": "r²SCAN+rVV10", "program": "dft", "energy_above_hull_meV_per_atom": 33, "magnetic_order": "none"}, "run_times": {"this_property": ["r²SCAN+rVV10 single point with band energies, 6 runs (14 atoms, 3×3×3 k-mesh): from 10 s (bands at 74 k-points) to 21 s (bands at 320 k-points) on 16 vCPUs, summing to 1.7 min.", "BoltzTraP2, band interpolation and Boltzmann transport (14 atoms, 6 bands, 539 irreducible k-points): 23 s on 4 vCPUs (AMD EPYC).", "Together these used 28 vCPU-minutes."]}}